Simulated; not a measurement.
{"formula": "Li3NbO4", "space_group": "I-43m", "property": "point defect", "of": {"defect": "Cl on O's site", "site": ["O", "24g", 0.123, 0.123, 0.6372]}, "method": {"name": "r²SCAN supercell at one k-point, searched from several starting structures in PBEsol, relaxed in VASP, given its energies by single points in our DFT code, corrected for its size, and set against HSE06's band edges, with VASP's changes of energy in a larger supercell of 256 atoms", "program": "VASP 6.6.1 for the supercells' structures, with our DFT code for their energies, our DFT code for the band edges and the permittivity, and pydefect 0.10.1 for the correction", "known_error": "Twenty donors' levels were 0.15 eV from measured ones on average, but the seven deeper than 0.1 eV were 0.4 off and the worst 1.4; formation energies were 0.5 eV off for Schottky and Frenkel pairs, nearly all in halides, and a like calculation of neutral oxygen vacancies was 0.8 eV off; those tests had no larger supercell. All those tests but the oxygen vacancies' had VASP's energies for the supercells, and not our DFT code's. The cells weren't relaxed again in our DFT code, which would usually change the energies only slightly. A capture's relaxation and emission peak are more sensitive to that."}, "notes": ["The remaining notes are on the crystal's structure and ground state.", "In a wide-gap oxide of Ti, V, Nb, Ta, Mo or W, the gap in r²SCAN is typically 0 to 15% below the measured edge of absorption, by our tests."], "structure": {"cell": {"a": 8.397}, "sites": [["Li", "24g", 0.1211, 0.1211, 0.3937], ["Nb", "8c", 0.3594, 0.3594, 0.3594], ["O", "8c", 0.1134, 0.1134, 0.1134], ["O", "24g", 0.123, 0.123, 0.6372]], "relaxed_in": "r²SCAN", "starting_structure": "a measured one from the Crystallography Open Database"}, "values": {"host_band_gap_eV": 5.51, "stable_charges": [1, 0, -1], "transition_levels": [{"charges": "+1/0", "above_valence_band_eV": 4.58, "below_conduction_band_eV": 0.93}, {"charges": "0/-1", "above_valence_band_eV": 4.89, "below_conduction_band_eV": 0.62}], "formation_energy_with_fermi_level_at_valence_band_top_eV": {"+1": -2.0, "0": 2.58, "-1": 7.48}, "formation_energy_with_fermi_level_in_mid_gap_eV": 0.76, "growth_for_these_energies": {"favours_the_defect": "most", "chemical_potentials_from_elements_at_0_K_eV": {"Cl": -2.4, "O": -3.55}, "in_equilibrium_with": ["solid LiCl from the Materials Project", "solid LiNbO₂ from the Materials Project"]}, "unpaired_electrons": {"+1": 0, "0": 1, "-1": 0}, "capture_of_a_carrier": {"charge_before": 0, "captures": "hole", "zero_phonon_line_eV": 4.58, "relaxation_energy_eV": 1.16, "mean_phonon_energy_meV": 70, "huang_rhys_factor": null, "classical_barrier_to_nonradiative_capture_eV": null, "emission_peak_if_radiative_eV": 3.42, "emission_width_at_300_K_eV": 0.72}}, "ground_state": {"method": "r²SCAN", "program": "our DFT code", "energy_above_hull_meV_per_atom": 0, "magnetic_order": "none"}, "notes_on_the_results": {"notes": ["Charges from +1 to −1 were calculated, in a supercell of 128 atoms whose images lie 11.9 Å apart. There, at one mean-value k-point, away from Γ, VASP relaxed 32 defect structures with PBEsol, and then, with r²SCAN, the best at each charge that the defect held. A relaxation stops, often at its first step in the second functional, once it is predicted to gain under 4 meV more in the first or 8 meV in the second, and that gain is counted. One that runs out of steps may have up to 50 meV left. The size correction (after Kumagai and Oba) uses a static permittivity of 17.3. Each of two sites of O had its own search through the charges. The numbers here are for the site O2, on which the defect costs least in r²SCAN, to within 0.05 eV, at a charge of 0.", "Aligned by the mean electrostatic potential, HSE06's valence-band top lies 0.73 eV below r²SCAN's, and its conduction-band bottom 0.32 eV above r²SCAN's, whose gap is 4.47 eV with the supercell's settings. Unless it is said below, a deep level stays put while those edges move, so its depth changes by that edge's shift.", "The formation energies and levels are from single points in our DFT code with r²SCAN, at the same k-point, on the structures that VASP relaxed: the perfect cell's and the defect's at charges of +1, 0 and −1. The elements' energies are our DFT code's too, as the chemical potentials are. The structures, the spins, the orbitals that decide which states count, the changes in the larger supercell and the relaxation that follows a capture are VASP's. So are r²SCAN's own gap and band edges above, and the energy by which the perfect crystal traps a carrier, which therefore compares only roughly with the energies here. Any other structure's energy is VASP's, plus the two codes' difference at the nearest of those charges.", "With r²SCAN, VASP also relaxed the states that are stable or nearly so in a larger supercell, of 256 atoms whose images lie 14.5 Å apart, and corrected them likewise. That changed their energies by −0.06 eV at +1, −0.05 eV at 0 and +0.01 eV at −1. The results include those changes, while the structures, the relaxation that follows a capture and any other state's energy are the first cell's. Counting from the valence-band top, the first cell alone gave (+1/0) at 4.57 eV; (0/−1) at 4.84 eV.", "At a charge of +1, it has 5 Li at 2.26 to 2.31 Å and 1 Nb at 2.44 Å, where O had 1 Nb at 1.88 Å and 5 Li at 2.05 to 2.16 Å. At a charge of 0, with one unpaired electron and 61% of the atoms' spin on one Nb, it has 5 Li at 2.22 to 2.32 Å and 1 Nb at 2.44 Å, where O had 1 Nb at 1.88 Å and 5 Li at 2.05 to 2.16 Å. At a charge of −1, it has 5 Li at 2.23 to 2.31 Å and 1 Nb at 2.45 Å, where O had 1 Nb at 1.88 Å and 5 Li at 2.05 to 2.16 Å.", "At a charge of 0 the defect can capture a hole from the valence-band top, which frees 4.58 eV. The atoms then move, by 2.1 amu^½ Å in mass-weighted distance, and give 1.16 eV to phonons, so the emission peaks at 3.42 eV. Of that relaxation, 0.34 eV is the correction for the cell's size, mostly for the ions' polarisation beyond it. The motion and its forces are only those within the cell. By the forces that set off that motion, the phonons' mean energy is 70 meV. That makes the band 0.67 eV wide at half its height in the cold, and 0.72 eV at 300 K. The classical barrier to capture and the Huang–Rhys factor are too sensitive to the small forces that were left on the initial structure to be given. Any error in HSE06's gap passes into these energies. Stiff modes rule the phonons' mean energy, so a Huang–Rhys factor made from it would be a lower bound. The hole is taken from its band's edge, though by this method it first traps itself in this crystal, by 0.74 eV, which would lower the zero-phonon line by as much. In our tests in GaN, this method's emission peaks were 0.15 to 0.9 eV too low.", "The levels on the other site are only for information, and are from r²SCAN's energies in the first supercell, counted from HSE06's valence-band top. On O1 it costs 0.53 eV more in mid-gap, and has (+1/0) at 4.52 eV.", "Cl₂ and O₂ are taken as no richer than at 1000 K and 1 bar, and all else is at 0 K. With the Fermi level less than 2.00 eV above the valence-band top its energy is below zero, so it would form until it had pushed the Fermi level back. The supercell's shape and volume were held, and the strain around this Cl reaches its images, so the formation energies may be too high or too low.", "By this method, the last electron at a charge of −1 is bound hardly more deeply, if at all, than one that traps itself in the perfect crystal, which gains 0.64 eV with its self-interaction avoided. So it may belong or pass to the host, and that charge may not be stable. Only the nearest neighbours are listed, so longer bonds may be left out. An element's sites are numbered in the order in which the structure lists them. In such a compound of Nb, HSE06's gap may be too wide as well as too narrow, and the levels' depths err with it. The edges' error also passes into the formation energies of charged states, and of those with a shallow or localised carrier."]}, "run_times": {"this_property": ["Our DFT code, r²SCAN single point, 5 runs: from 11 s (32 atoms, 32 k-points) to 2.6 min (128 atoms, 1 k-point, spin-polarised) on 4 vCPUs, summing to 6.3 min.", "Our DFT code, HSE06 single point with band energies (32 atoms, 3×3×3 k-mesh, bands at 3 k-points): 59 s on 16 vCPUs (AMD EPYC).", "Our DFT code, r²SCAN single point with band energies (32 atoms, 4×4×4 k-mesh, bands at 4 k-points): 7 s on 4 vCPUs (AMD EPYC).", "Our DFT code, r²SCAN DFPT Γ-point phonons, permittivity and Born charges with their ground state (32 atoms, 32 k-points, further k-points of its own for the field's response): 29 s on 16 vCPUs (AMD EPYC).", "pydefect, finite-size charge corrections, 39 runs: 2 to 5 s each on 4 vCPUs (AMD EPYC), summing to 1.7 min.", "Its runs, timed or not, include those on the perfect crystal, and any on an element, but not those behind its hull of competing phases."]}}